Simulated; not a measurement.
{"formula": "La2TiVO6", "space_group": "P2_1/c", "property": "surface energy and band edges", "of": {"face": "(0 0 1)", "terminations": ["half a plane of La2O2, with 2 O at 1.61 Å, TiV at 1.94 Å, 2 O at 2.28 Å, La2O2 at 3.92 Å and 2 O at 5.56 Å beneath it as cut", "half a plane of La2O2, with 2 O at 1.60 Å, TiV at 1.94 Å, 2 O at 2.28 Å, La2O2 at 3.92 Å and 2 O at 5.56 Å beneath it as cut"]}, "method": {"name": "r²SCAN+U (U = 1.4 eV on Ti and 1 eV on V) on a slab, with HSE06 for the band edges that are marked so", "program": "dft"}, "notes": ["The cut leaves half of one plane on each side, and a face that ends in a whole plane can have very different values.", "The cut breaks 25.4 La–O (2.44 to 2.79 Å) and 6.4 V–O (2.09 Å) bonds per nm², for the two new faces together.", "The slab's two sides differ, so its energy and stress are their means, and any pair of numbers is in the order of the terminations.", "With a U, the d or f electrons at a face may have several states, and no other was sought.", "The slab is bare and stoichiometric. A learned potential (PET-OMat) chose its cut and starting positions, from which r²SCAN+U relaxed it, with its middle held.", "The remaining notes are on the crystal's structure and ground state.", "In our tests on oxides, the gap in r²SCAN with a U missed measured ones by 0.5 eV on average, and was about as often too wide as too narrow.", "r²SCAN+U can choose the wrong magnetic order, or give one to a crystal that really has none."], "caution": "Some of these results are doubtful; see the notes after them.", "structure": {"cell": {"a": 5.577, "b": 5.636, "c": 9.668, "beta": 125.15}, "sites": [["La", "4e", 0.2431, 0.0389, 0.7506], ["Ti", "2a", 0, 0, 0], ["V", "2d", 0.5, 0, 0.5], ["O", "4e", 0.1579, 0.2184, 0.4562], ["O", "4e", 0.2396, 0.7032, 0.4586], ["O", "4e", 0.3223, 0.0203, 0.2419]], "relaxed_in": "r²SCAN+U (U = 1.4 eV on Ti and 1 eV on V)", "starting_structure": "a calculated one from the Alexandria database", "slab": {"atoms": 60, "thickness_A": 23.7, "surface_cell": {"a": 5.58, "b": 5.64, "gamma": 90.0}}}, "values": {"mean_surface_energy_J_per_m2": null, "ionisation_energy_eV": null, "electron_affinity_eV": null}, "ground_state": {"method": "r²SCAN+U", "program": "dft", "energy_above_hull_meV_per_atom": 0, "magnetic_order": "antiferromagnetic"}, "notes_on_the_results": {"notes": ["The slab, or the cell that it's set against, may not have kept the crystal's state of spins and orbitals, since the slab has under a quarter of that cell's gap. So its figures are unreliable, and none is given as a value.", "The remaining notes are on the crystal's structure and ground state.", "The lowest calculated mixture of competing phases rests on the fitted energy of V, with which that metal's compounds are usually off by 0.1 eV for each of its atoms, and seldom by over 0.3. Alloys and other metal-rich compounds of V are left out in r²SCAN+U, and one of them might lower the mixture."], "on_the_method": {"known_error": "None applies, since it gives no value."}}, "run_times": {"this_property": ["The learned potential PET-OMat, first guess at the structure, which DFT may not use (20 atoms): 10 s on 4 vCPUs (AMD EPYC).", "The learned potential PET-OMat, screening and relaxations of candidate slabs, 4 runs (at most 96 atoms): from 79 s (1 face) to 6.5 min (14 faces) on 16 vCPUs, summing to 11 min.", "r²SCAN+U relaxation in a fixed cell, 7 runs (spin-polarised, cell with vacuum): from 88 s (40 atoms, 9 k-points, 6 steps) to 17 min (60 atoms, 49 k-points, 7 steps) on 16 vCPUs (Intel Xeon), summing to 43 min.", "r²SCAN+U single point, 15 runs (spin-polarised): from 17 s (20 atoms, 60 k-points) to 29 min (60 atoms, 100 k-points, cell with vacuum) on 16 vCPUs, summing to 79 min.", "r²SCAN+U single point with band energies, 3 runs (spin-polarised): from 21 s (20 atoms, 36 k-points, bands at 1 k-point) to 6.3 min (60 atoms, 12 k-points, bands at 29 k-points, cell with vacuum) on 16 vCPUs (Intel Xeon), summing to 11 min.", "HSE06 single point with band energies (20 atoms, 36 k-points, bands at 6 k-points, spin-polarised): 99 s on 16 vCPUs (Intel Xeon).", "HSE06 single point, 3 runs (40 atoms, spin-polarised, cell with vacuum): from 3.9 min (6 k-points) to 18 min (16 k-points) on 16 vCPUs (Intel Xeon), summing to 26 min.", "Together these used 46 vCPU-hours.", "These runs were for 4 cuts of its faces together."]}}